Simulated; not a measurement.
{"fragment": "Ta", "formula": "Ta", "covered_by": "Si*, 24 in the cell, or 15.7 a nm²", "face": "TaSi₂(10-12)", "about": "Part of a network of reactions for the thermal atomic layer deposition of TaSi2 on itself. The slab was cut from the crystal at rev-vdW-DF2's lattice (a = 4.800, c = 6.586 Å), and is 7.6 Å thick, with its lowest 52% of atoms held and Si outermost. In rev-vdW-DF2 it had the lowest surface energy of 24 endings of 6 low-index faces that aren't polar, each in its smallest cell, at chemical potentials midway between those of the film's equilibria with its two neighbouring solids. In rev-vdW-DF2's tests of this slab with Cl, CO and an adatom, a finer k-mesh than the energies' moved an energy of adsorption by up to 0.009 eV (0.6%), a wider cell (where the site was the same) by 0.01 eV (0.7%), and more held layers by 0.06 eV (3.8%), where the percentages are of those energies' mean size.", "method": "Plane-wave PAW DFT in our DFT code. rev-vdW-DF2 made the structures and vibrations, from starts that learned potentials proposed, and r²SCAN+rVV10, optB88-vdW and RPBE are single points on those structures. optB88-vdW is close kin to rev-vdW-DF2, so their agreement shows little. RPBE has no dispersion, so it binds large fragments too weakly, to the slab and to each other. A star marks what is adsorbed. Energies are electronic, with no zero-point energy unless they say so. PET-MAD ran with D3 dispersion. The slab is Ta27Si60, with its lowest 45 atoms held, in a cell of 1.53 nm² by 25 Å, with a dipole correction. Its k-mesh is 2×2 shifted for structures and 3×3 shifted for energies, which are extrapolated from a Gaussian smearing of 0.2 eV. Each energy had a search for lower electronic states. rev-vdW-DF2's also tested for a magnet, and the other methods have spin only where it found one. In a bond or a structure the slab's atoms are marked (s) and the layer's (l), and z is from the slab's highest atom under the layer alone. Atoms count as bonded within 1.22 times the sum of their covalent radii plus 0.1 Å, and hollows of different stacking aren't told apart. Wavenumbers are with the slab held still, so by the reduced mass the stretch of a bond to one of its atoms is too low, by up to about half where that atom is much the lighter. The layer is held still too, so the stretch of a heavy atom's bond to one of its light atoms can be several times too low. The layer serves as the surface. Its atoms stay near their places in the lowest arrangement found in which all touch the slab, and none of the slab's moves by over about 1.8 Å. Each energy is taken against that layer alone. Whatever the equation names is added to the whole layer. Whether such a layer would form, or last at a process's temperature, isn't tested here.", "the_layer_alone_in_rev-vdW-DF2": {"copies_by_their_bonds": {"Si to 1 Si": 7, "Si to 1 Si and 1 Ta": 4, "Si to 2 Si and 1 Ta": 4, "Si to 3 Si and 1 Ta": 3, "no bond to the slab": 2, "Si to 1 Si and 2 Ta": 2, "Si to 3 Si and 2 Ta": 1, "Si to 2 Si and 2 Ta": 1}, "contacts_of_bonding_length_between_copies": {"Si–Si": 36}, "it_rebuilds_the_face": "It moves atoms of the slab by up to about 1.6 Å."}, "known_errors": ["Against 9 binding energies of H, O and small molecules on Ru, Rh and Ir, derived from measurements, the mean absolute error was 0.33 eV (29% of the mean size) in rev-vdW-DF2, 0.49 (43%) in r²SCAN+rVV10, 0.33 (29%) in optB88-vdW and 0.29 (25%) in RPBE. In rev-vdW-DF2, all of them were too strong. RPBE's error is mostly that of NH₃ and two alkanes, which it binds too weakly or not at all. In rev-vdW-DF2, 7 differences between them of over 0.2 eV (0.61 on average) were 25% off, and 100% had the right sign. So rev-vdW-DF2 missed our pass mark (0.2 eV and 25%, with differences under 50% off and 85% right in sign). Trends between faces are barely tested. No measured case had a halogen, a precursor or a large ligand, or was on Mo or a compound.", "That check is of clean faces. Among spectators only two values were checked, water's binding among O on Ru and CO's barrier to burning among O on Rh (with 0.44 of a layer, against the measured 0.5), and the mean absolute error was 0.18 eV (20% of the mean size) in rev-vdW-DF2, 0.33 (37%) in r²SCAN+rVV10, 0.18 (21%) in optB88-vdW and 0.27 (30%) in RPBE. These are too few for a pass.", "A lower arrangement may exist. A fragment that is no step's reactant has seldom had such a start.", "Of 161 random states and tops on covered faces, a search twice as long from another seed found one lower by over 0.1 eV for 29 (18%), by 1.12 eV at most, and only a higher one for 25. It found one for 1 of the 2 that had none.", "In 14 random cases with no spin in the narrower cells, VASP's r²SCAN+rVV10 gave the saddles' heights over their two ends within 0.008 eV of this program's on average (1.0% of their mean size), and 0.04 eV at worst."], "search": "The learned potential PET-MAD relaxed 32 starts. Another learned potential relaxed the lowest again, with more starts. DFT relaxed 4 of the proposed structures. The given state is from one that was taken from the path of a step.", "reaction": "Ta(solid) → Ta*", "its_energy_eV": {"covered": {"rev-vdW-DF2": -0.02, "r²SCAN+rVV10": -0.06, "optB88-vdW": -0.08, "RPBE": 0.04, "range": "0.12 eV, of values near zero (0.06 eV without RPBE)", "signs": "differ, but only by RPBE's"}, "clean": {"rev-vdW-DF2": 0.92, "r²SCAN+rVV10": 0.87, "optB88-vdW": 0.95, "RPBE": 0.74}}, "rise_from_the_clean_face_eV": {"rev-vdW-DF2": -0.94, "r²SCAN+rVV10": -0.92, "optB88-vdW": -1.03, "RPBE": -0.7, "range": "0.33 eV, 37% of their mean size (0.11 eV without RPBE)", "signs": "agree"}, "in_rev-vdW-DF2": {"bonded": "Ta to 7 Si and 1 Ta", "bonded_on_the_clean_face": "Ta to 5 Si and 2 Ta", "bonds_to_the_slab_Å": {"Ta1–Si(l)": [2.42, 2.47, 2.55, 2.58, 2.6], "Ta1–Si(s)": [2.57, 2.69], "Ta1–Ta(s)": [3.08]}, "bader_charge_e": 0.75, "work_function_eV": {"the_layer_alone": 4.64, "with_it": 4.69}, "wavenumbers_cm-1": "144 156 193", "structure_Å": "Ta1 0.00 0.00 1.19; Ta(s) -0.69 -1.04 -1.63; Si(s) 0.26 1.50 -0.89; Si(s) 1.58 -1.52 -0.37; Si(l) -1.24 -2.21 0.89; Si(l) 1.26 -1.83 2.27; Si(l) -2.25 0.51 0.04; Si(l) 2.35 0.97 0.60; Si(l) -1.30 1.92 1.87"}, "doubts": ["Some of these results are doubtful; see the notes after them."], "notes_on_the_results": {"doubts": ["Ta* moves an atom of the slab or the layer by 1.49 Å, so it doesn't simply lie on the face as that was cut.", "In rev-vdW-DF2 1 of 4 starts of Ta* didn't stay as they were. The lowest of those moved an atom of the surface by 1.8 Å, 0.09 eV above the given state.", "The layer itself may not last. In rev-vdW-DF2 a structure of it in which a copy rose out of contact with the slab lay 0.34 eV lower, and was set aside."]}, "run_times": ["a search for a fragment's layers with the learned potential PET-MAD (120 atoms): 3,167 s on 16 vCPUs (AMD EPYC).", "anneals by molecular dynamics, and relaxations with a learned potential, and not DFT (111 atoms): 125 s on one shared H100.", "relaxations with a learned potential, and not DFT, 2 runs (111 to 112 atoms): 2 to 10 s each on one shared H100.", "rev-vdW-DF2 relaxation of a slab in our DFT code, 9 runs (111 to 112 atoms): 98 to 734 s each on 16 vCPUs (AMD EPYC, Intel Xeon).", "rev-vdW-DF2 single point on a slab in our DFT code, with a search for lower electronic states, 6 runs (111 to 112 atoms): 102 to 619 s each on 16 vCPUs (AMD EPYC, Intel Xeon).", "a search for a fragment's poses with the learned potential PET-MAD (112 atoms): 231 s on 16 vCPUs (AMD EPYC).", "r²SCAN+rVV10 single point on a slab in our DFT code, with a search for lower electronic states, 3 runs (111 to 112 atoms): 173 to 529 s each on 16 vCPUs (AMD EPYC, Intel Xeon).", "optB88-vdW single point on a slab in our DFT code, with a search for lower electronic states, 3 runs (111 to 112 atoms): 78 to 95 s each on 16 vCPUs (AMD EPYC).", "RPBE single point on a slab in our DFT code, with a search for lower electronic states, 3 runs (111 to 112 atoms): 93 to 290 s each on 16 vCPUs (Intel Xeon).", "rev-vdW-DF2 force constants of an adsorbate by finite differences in our DFT code (112 atoms): 191 s on 16 vCPUs (Intel Xeon)."]}